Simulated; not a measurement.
{"formula": "C18H16N2S2", "space_group": "P-1", "property": "electric field gradients and quadrupole couplings", "method": {"name": "r²SCAN+rVV10", "program": "dft", "known_error": "In our tests on 74 crystals, 83 quadrupole couplings of various elements lay typically 10% from the measured ones, and within 25% four times in five, though small ones can be far off."}, "notes": ["The gradients are for atoms at rest. Vzz is the tensor's principal value of largest size. A coupling is the size of eQVzz/h, for the isotope's tabulated quadrupole moment Q (Stone, IAEA, INDC(NDS)-0833, 2021). A site's number counts its element's sites in the structure's order.", "Our tests had no ²H, and no ¹⁴N in a molecule. Where water or a CH₃, NH₃ or NH₄ group turns, a measured coupling is an average, and can be far smaller."], "caution": "Some of these results are doubtful; see the notes after them.", "structure": {"cell": {"a": 7.305, "b": 10.071, "c": 10.562, "alpha": 106.12, "beta": 103.9, "gamma": 96.01}, "sites": [["C", "2i", 0.1175, 0.3956, 0.0985], ["C", "2i", 0.1941, 0.1467, 0.7993], ["C", "2i", 0.2109, 0.9073, 0.6636], ["C", "2i", 0.2178, 0.2807, 0.3111], ["C", "2i", 0.2201, 0.0508, 0.6714], ["C", "2i", 0.2267, 0.8039, 0.5522], ["C", "2i", 0.2467, 0.0892, 0.5587], ["C", "2i", 0.2568, 0.1798, 0.3784], ["C", "2i", 0.2502, 0.8403, 0.4369], ["C", "2i", 0.2581, 0.2179, 0.5188], ["C", "2i", 0.255, 0.981, 0.4424], ["C", "2i", 0.2695, 0.0308, 0.3317], ["C", "2i", 0.2721, 0.363, 0.5845], ["C", "2i", 0.2691, 0.7457, 0.3164], ["C", "2i", 0.3026, 0.9384, 0.2171], ["C", "2i", 0.2969, 0.7956, 0.2124], ["C", "2i", 0.3573, 0.9779, 0.103], ["C", "2i", 0.3224, 0.6194, 0.7828], ["H", "2i", 0.0222, 0.4505, 0.1504], ["H", "2i", 0.0585, 0.3672, -0.0127], ["H", "2i", 0.0893, 0.2121, 0.7762], ["H", "2i", 0.1451, 0.0851, 0.8589], ["H", "2i", 0.1877, 0.879, 0.7513], ["H", "2i", 0.1811, 0.635, 0.7329], ["H", "2i", 0.2192, 0.695, 0.5502], ["H", "2i", 0.2588, 0.4619, 0.1307], ["H", "2i", 0.2323, 0.9607, 0.015], ["H", "2i", 0.2682, 0.6364, 0.3106], ["H", "2i", 0.3278, 0.2176, 0.8644], ["H", "2i", 0.3219, 0.7238, 0.123], ["H", "2i", 0.359, 0.6714, 0.8934], ["H", "2i", 0.4275, 0.0872, 0.1349], ["H", "2i", 0.4555, 0.9119, 0.0672], ["H", "2i", 0.4298, 0.6604, 0.7407], ["N", "2i", 0.2195, 0.4139, 0.3792], ["N", "2i", 0.2588, 0.4557, 0.5154], ["S", "2i", 0.1376, 0.2308, 0.1308], ["S", "2i", 0.3199, 0.4362, 0.7639]], "relaxed_in": "r²SCAN+rVV10", "starting_structure": "a measured one from the Crystallography Open Database"}, "values": {"sites": {"C1": {"Vzz_1e21_V_per_m2": 2.78, "asymmetry": 0.05}, "C2": {"Vzz_1e21_V_per_m2": 0.8, "asymmetry": 0.87}, "C3": {"Vzz_1e21_V_per_m2": 2.45, "asymmetry": 0.4}, "C4": {"Vzz_1e21_V_per_m2": -1.58, "asymmetry": 0.75}, "C5": {"Vzz_1e21_V_per_m2": 3.32, "asymmetry": 0.11}, "C6": {"Vzz_1e21_V_per_m2": 3.65, "asymmetry": 0.14}, "C7": {"Vzz_1e21_V_per_m2": 1.66, "asymmetry": 0.97}, "C8": {"Vzz_1e21_V_per_m2": 2.12, "asymmetry": 0.29}, "C9": {"Vzz_1e21_V_per_m2": 2.78, "asymmetry": 0.03}, "C10": {"Vzz_1e21_V_per_m2": 2.23, "asymmetry": 0.3}, "C11": {"Vzz_1e21_V_per_m2": 2.68, "asymmetry": 0.16}, "C12": {"Vzz_1e21_V_per_m2": 1.81, "asymmetry": 0.8}, "C13": {"Vzz_1e21_V_per_m2": -1.53, "asymmetry": 0.69}, "C14": {"Vzz_1e21_V_per_m2": 3.59, "asymmetry": 0.12}, "C15": {"Vzz_1e21_V_per_m2": 3.28, "asymmetry": 0.11}, "C16": {"Vzz_1e21_V_per_m2": 2.28, "asymmetry": 0.43}, "C17": {"Vzz_1e21_V_per_m2": 0.83, "asymmetry": 0.39}, "C18": {"Vzz_1e21_V_per_m2": 2.63, "asymmetry": 0.18}, "H1": {"Vzz_1e21_V_per_m2": 2.78, "asymmetry": 0.04, "isotope": "2H", "quadrupole_coupling_size_MHz": 0.192, "highest_NQR_line_MHz": 0.146}, "H2": {"Vzz_1e21_V_per_m2": 2.78, "asymmetry": 0.04, "isotope": "2H", "quadrupole_coupling_size_MHz": 0.192, "highest_NQR_line_MHz": 0.146}, "H3": {"Vzz_1e21_V_per_m2": 2.79, "asymmetry": 0.03, "isotope": "2H", "quadrupole_coupling_size_MHz": 0.193, "highest_NQR_line_MHz": 0.146}, "H4": {"Vzz_1e21_V_per_m2": 2.81, "asymmetry": 0.05, "isotope": "2H", "quadrupole_coupling_size_MHz": 0.194, "highest_NQR_line_MHz": 0.148}, "H5": {"Vzz_1e21_V_per_m2": 2.84, "asymmetry": 0.08, "isotope": "2H", "quadrupole_coupling_size_MHz": 0.196, "highest_NQR_line_MHz": 0.151}, "H6": {"Vzz_1e21_V_per_m2": 2.77, "asymmetry": 0.03, "isotope": "2H", "quadrupole_coupling_size_MHz": 0.191, "highest_NQR_line_MHz": 0.145}, "H7": {"Vzz_1e21_V_per_m2": 2.67, "asymmetry": 0.06, "isotope": "2H", "quadrupole_coupling_size_MHz": 0.184, "highest_NQR_line_MHz": 0.141}, "H8": {"Vzz_1e21_V_per_m2": 2.75, "asymmetry": 0.04, "isotope": "2H", "quadrupole_coupling_size_MHz": 0.19, "highest_NQR_line_MHz": 0.144}, "H9": {"Vzz_1e21_V_per_m2": 2.75, "asymmetry": 0.02, "isotope": "2H", "quadrupole_coupling_size_MHz": 0.19, "highest_NQR_line_MHz": 0.144}, "H10": {"Vzz_1e21_V_per_m2": 2.74, "asymmetry": 0.06, "isotope": "2H", "quadrupole_coupling_size_MHz": 0.189, "highest_NQR_line_MHz": 0.145}, "H11": {"Vzz_1e21_V_per_m2": 2.81, "asymmetry": 0.02, "isotope": "2H", "quadrupole_coupling_size_MHz": 0.194, "highest_NQR_line_MHz": 0.146}, "H12": {"Vzz_1e21_V_per_m2": 2.89, "asymmetry": 0.08, "isotope": "2H", "quadrupole_coupling_size_MHz": 0.2, "highest_NQR_line_MHz": 0.154}, "H13": {"Vzz_1e21_V_per_m2": 2.84, "asymmetry": 0.04, "isotope": "2H", "quadrupole_coupling_size_MHz": 0.196, "highest_NQR_line_MHz": 0.149}, "H14": {"Vzz_1e21_V_per_m2": 2.86, "asymmetry": 0.04, "isotope": "2H", "quadrupole_coupling_size_MHz": 0.197, "highest_NQR_line_MHz": 0.15}, "H15": {"Vzz_1e21_V_per_m2": 2.81, "asymmetry": 0.04, "isotope": "2H", "quadrupole_coupling_size_MHz": 0.195, "highest_NQR_line_MHz": 0.148}, "H16": {"Vzz_1e21_V_per_m2": 2.81, "asymmetry": 0.04, "isotope": "2H", "quadrupole_coupling_size_MHz": 0.194, "highest_NQR_line_MHz": 0.147}, "N1": {"Vzz_1e21_V_per_m2": -9.88, "asymmetry": 0.29, "Vzz_axis": "at 50° to its shortest bond (to C)", "isotope": "14N", "quadrupole_coupling_size_MHz": 4.88, "highest_NQR_line_MHz": 4.02}, "N2": {"Vzz_1e21_V_per_m2": -10.2, "asymmetry": 0.27, "Vzz_axis": "at 51° to its shortest bond (to C)", "isotope": "14N", "quadrupole_coupling_size_MHz": 5.02, "highest_NQR_line_MHz": 4.11}, "S1": {"Vzz_1e21_V_per_m2": -22.7, "asymmetry": 0.85, "isotope": "33S", "quadrupole_coupling_size_MHz": 38.2, "highest_NQR_line_MHz": 21.3}, "S2": {"Vzz_1e21_V_per_m2": -22.6, "asymmetry": 0.87, "isotope": "33S", "quadrupole_coupling_size_MHz": 37.9, "highest_NQR_line_MHz": 21.2}}}, "ground_state": {"method": "r²SCAN+rVV10", "program": "dft", "energy_above_hull_meV_per_atom": 199, "magnetic_order": "none"}, "notes_on_the_results": {"notes": ["By Löwdin's projections, N1's p orbital along the axis of Vzz holds 1.56 electrons, and the two across it 1.10 each on average; N2's p orbital along the axis of Vzz holds 1.56 electrons, and the two across it 1.10 each on average. These counts move charge from anions to cations, so they compare only between sites with like neighbours, and to about 0.03 electron. In our tests such counts followed large changes of a gradient, but not always those of about 10%.", "Where the asymmetry is near 1, Vzz's sign and axis say little.", "The remaining notes are on the crystal's structure and ground state.", "In our tests on crystals of molecules, so narrow a gap in r²SCAN+rVV10 was typically 25 to 40% narrower than HSE06's, which may itself be too narrow."]}, "run_times": {"this_property": ["r²SCAN+rVV10 single point with electric field gradients (76 atoms, 60 k-points): 20 s on 16 vCPUs (AMD EPYC).", "r²SCAN+rVV10 single point (76 atoms, 60 k-points): 2.2 min on 16 vCPUs (Intel Xeon).", "Together these used 40 vCPU-minutes."]}}